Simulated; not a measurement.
{"formula": "Pt5Se4", "space_group": "P2_1/c", "property": "lattice thermal conductivity", "of": {"temperature_K": 600}, "method": {"name": "the phonons' Boltzmann equation with three-phonon, four-phonon and isotope scattering but none by electrons, and wave-like tunnelling between branches, on forces from r²SCAN", "program": "The DFT code, phono3py 4.13 and FourPhonon 1.3, with our own scripts for the force constants", "known_error": "In our test on six metals, against the lattice's part in published calculations that have the electrons' scattering, three came within 15% and three were about 2 to 4 times too high, and four carbides and nitrides that we checked for their high values were 4 to 9 times too high."}, "notes": ["The conductivity is a mean over directions, for the perfect lattice as it is at 0 K, whether or not that survives to this temperature.", "The force constants were fitted to the forces in 78 randomly displaced supercells, without the long-range forces of Born charges, which need a gap.", "In r²SCAN the crystal has no gap, or one of under 0.1 eV. Heat that electrons carry, which is most of a good metal's, is left out, and so is their scattering of phonons. In our test, InAs, InSb and black phosphorus, whose calculated gaps are under 0.1 eV, came within 13% of their measured conductivities. Cu, TiC and θ-TaN came within 15% of the lattice's part in published calculations that have that scattering, but W was 4 times as high. Al was about 2 to 3.5 times as high as published even without it. TiN, HfN, TaC and NbC, which were checked for their high values, were 4 to 9 times as high as published lattice parts.", "The strongest bonds set the cubic forces' share, which says little of a loosely held atom.", "The carriers' medians are weighted by the heat that each mode carries, and that of the free path needn't be the product of the other two. These medians follow whichever modes still carry the heat, so more scattering can raise them.", "The carriers' speed along a direction is only its part that way, and the figures that name no direction are of the mean.", "Branches are counted from the lowest at each wavevector.", "The phonons' mesh has 385 wavevectors, and a listed mode's share of the heat is that of all its equivalent wavevectors together. The modes nearest Γ also stand for the longer waves that the mesh misses, so their shares, and those of the lowest frequencies, depend on the mesh.", "Tunnelling between branches is in the conductivity, and is left out of the shares of the heat and of the medians.", "The grains' walls are taken to scatter every phonon. The values by axis within one grain have the bulk crystal's tunnelling.", "An element's sites are numbered in the order in which the structure lists them.", "The heat capacity and the diffusivity too are the vibrations' alone.", "The supercells' electrons are smeared by 0.2 eV, which weakens any anomaly that comes from the Fermi surface.", "Wavevectors q are in the reciprocal axes of the conventional cell.", "The values leave out spin–orbit coupling."], "caution": "Some of these results are doubtful; see the notes after them.", "structure": {"cell": {"a": 6.622, "b": 4.648, "c": 11.21, "beta": 101.6}, "sites": [["Pt", "2a", 0, 0, 0], ["Pt", "4e", 0.2232, 0.1616, 0.673], ["Pt", "4e", 0.3315, 0.6684, 0.0023], ["Se", "4e", 0.0887, 0.135, 0.3622], ["Se", "4e", 0.4861, 0.5399, 0.3559]], "relaxed_in": "r²SCAN", "starting_structure": "a measured one from the Crystallography Open Database"}, "values": {"conductivity_W_per_m_K": 4.3, "conductivity_by_axis_W_per_m_K": {"a": 4.8, "b": 6.1, "c": 2.2}, "principal_conductivities_W_per_m_K": [2.1, 4.8, 6.1], "isotopically_pure_conductivity_W_per_m_K": 4.3, "conductivity_in_100_nm_grains_W_per_m_K": 3.0, "conductivity_by_axis_within_one_100_nm_grain_W_per_m_K": {"a": 3.6, "b": 4.2, "c": 1.4}, "frequency_below_which_heat_is_carried_in_100_nm_grains_cm-1": {"50%": 57, "90%": 113}, "percent_of_heat_by_the_lowest_three_branches_in_100_nm_grains": 54, "lattice_thermal_diffusivity_mm2_per_s": 2.0, "isochoric_heat_capacity_MJ_per_m3_K": 2.18, "heat_carriers": {"median_free_path_nm": 30, "median_speed_km_per_s": 1.8, "median_lifetime_ps": 16, "percent_of_heat_capacity_that_carries_half_the_heat": 1.8}, "heat_carriers_along_the_best_direction": {"median_speed_km_per_s": 1.7, "median_lifetime_ps": 16, "percent_of_heat_capacity_that_carries_half_the_heat": 0.98}, "heat_carriers_along_the_worst_direction": {"median_speed_km_per_s": 1.3, "median_lifetime_ps": 28, "percent_of_heat_capacity_that_carries_half_the_heat": 0.25}, "frequency_below_which_heat_is_carried_cm-1": {"50%": 48, "90%": 99}, "percent_of_heat_by_frequency_cm-1": {"0 to 20": 10, "20 to 40": 29, "40 to 60": 28, "60 to 80": 16, "80 to 100": 8, "100 to 120": 4, "120 to 140": 1, "over 140": 5}, "percent_of_heat_by_branch": {"1": 26, "2": 18, "3": 20, "4": 6, "5": 6, "6": 3, "7 to 54": 20}, "modes_that_carry_the_most_heat": [{"branch": 3, "at": "q = (0, 1/11, 0)", "equivalent_wavevectors": 2, "frequency_cm-1": 24, "speed_km_per_s": 3.7, "lifetime_ps": 110, "percent_of_heat": 4.3}, {"branch": 3, "at": "q = (1/7, 0, 0)", "equivalent_wavevectors": 2, "frequency_cm-1": 31, "speed_km_per_s": 4.0, "lifetime_ps": 39, "percent_of_heat": 2.0}, {"branch": 3, "at": "q = (0, 1/11, 1/5)", "equivalent_wavevectors": 4, "frequency_cm-1": 36, "speed_km_per_s": 3.6, "lifetime_ps": 28, "percent_of_heat": 1.8}, {"branch": 1, "at": "q = (1/7, 1/11, 0)", "equivalent_wavevectors": 4, "frequency_cm-1": 17, "speed_km_per_s": 1.9, "lifetime_ps": 78, "percent_of_heat": 1.5}, {"branch": 3, "at": "q = (0, 0, 1/5)", "equivalent_wavevectors": 2, "frequency_cm-1": 25, "speed_km_per_s": 3.9, "lifetime_ps": 38, "percent_of_heat": 1.5}, {"branch": 1, "at": "q = (1/7, 1/11, −1/5)", "equivalent_wavevectors": 4, "frequency_cm-1": 18, "speed_km_per_s": 2.1, "lifetime_ps": 67, "percent_of_heat": 1.4}, {"branch": 1, "at": "q = (0, 1/11, 1/5)", "equivalent_wavevectors": 4, "frequency_cm-1": 16, "speed_km_per_s": 1.8, "lifetime_ps": 80, "percent_of_heat": 1.2}, {"branch": 1, "at": "q = (0, 1/11, 0)", "equivalent_wavevectors": 2, "frequency_cm-1": 15, "speed_km_per_s": 2.2, "lifetime_ps": 82, "percent_of_heat": 1.2}], "heat_capacity_weighted_anharmonic_linewidth_percent_of_frequency": 1.1, "cubic_forces_at_classical_thermal_displacements_percent_of_harmonic": 22, "four_phonon_percent_of_heat_carrying_phonons_scattering": 9, "tunnelling_percent_of_conductivity": 4}, "ground_state": {"method": "r²SCAN", "program": "dft", "energy_above_hull_meV_per_atom": 0, "magnetic_order": "none"}, "notes_on_the_results": {"notes": ["Its phonons live so long that scattering by electrons, which is left out, may well dominate. So the conductivity may be several times too high, and fall too fast with temperature.", "The direction of the lowest principal value lies 1° from the normal to a and b.", "The conductivity would be 10% higher without four-phonon scattering, and 1% lower in the relaxation-time approximation.", "Our own correction for the longest sound waves, which phono3py's mesh samples poorly, gives 10% of the conductivity.", "Tunnelling isn't calculated again for the mean values without four-phonon scattering, with one isotope of each element and in grains, but is held at 0.19 W/(m K).", "By the fitted force constants, the lowest optical mode at Γ is 42 cm⁻¹, moving the atoms mostly along a, with 81% of its kinetic energy on Pt (43% on Pt3 and 21% on Pt1) and 19% on Se (11% on Se1); and the lowest mode of the waves that double the cell, at q = (0, 0, 1/2), is 25 cm⁻¹, moving the atoms mostly along a, with 74% of its kinetic energy on Pt (30% on Pt3 and 29% on Pt2) and 26% on Se (13% on Se1 and 12% on Se2). Under 40 cm⁻¹ the fit can be off by tens of cm⁻¹, and can hide a weak instability.", "A separate calculation of its harmonic spectrum, by frozen waves, found no imaginary mode at its own wavevectors."]}, "run_times": {"this_property": ["Drawing of randomly displaced supercells: 2 s on 4 vCPUs (AMD EPYC).", "r²SCAN single point, 82 runs: from 38 s (54 atoms, 16 k-points) to 2.4 min (90 atoms, 18 k-points) on 16 vCPUs (AMD EPYC), summing to 2.0 h.", "phono3py and FourPhonon, phonon Boltzmann transport with three-phonon scattering and randomly sampled four-phonon processes, after a fit of force constants to given forces (18 atoms, 385 three-phonon q-points): 4.8 min on 16 vCPUs (AMD EPYC).", "Together these used 33 vCPU-hours."]}}